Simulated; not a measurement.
{"formula": "Zr5SiSb2", "space_group": "I4/mcm", "property": "Mössbauer parameters", "of": {"nucleus": "121Sb"}, "method": {"name": "r²SCAN", "program": "dft", "known_error": "In our tests its isomer shifts missed 16 measured ones by 0.5 mm/s on average, and its quadrupole couplings missed 83 measured ones of various elements, three of them Sb's, by 10% in the median."}, "notes": ["The parameters are for atoms at rest. Velocities are for the γ ray of 37.13 keV. The coupling is eQVzz, for the ground level's tabulated quadrupole moment Q of −543 mb (Stone, IAEA, INDC(NDS)-0833, 2021).", "The isomer shift is against InSb, from the density at the nucleus by a straight line that is fitted to the measured shifts of 16 sites. In our tests that line put InSb itself at +0.47 mm/s, and not at zero. How well it ranks similar crystals hasn't been tested.", "Spin–orbit coupling is left out, which can move the gradients at and beside Sb. In our tests it moved some heavy elements' by next to nothing, and Bi's in Bi₂Se₃ by over half.", "Where the asymmetry is near 1, the signs and Vzz's axis say little."], "values": {"sites": {"Sb": {"isomer_shift_mm_per_s": 2.21, "quadrupole_coupling_mm_per_s": 5.3, "Vzz_1e21_V_per_m2": 12.1, "asymmetry": 0.98}}}, "structure": {"cell": {"a": 11.082, "c": 5.47}, "sites": [["Zr", "4b", 0, 0.5, 0.25], ["Zr", "16k", 0.0745, 0.2078, 0], ["Si", "4a", 0, 0, 0.25], ["Sb", "8h", 0.1639, 0.6639, 0]], "relaxed_in": "r²SCAN", "starting_structure": "a guess, made by putting other elements into another crystal's structure, and relaxing or resizing it with learned potentials"}, "ground_state": {"method": "r²SCAN", "program": "dft", "energy_above_hull_meV_per_atom": 0, "magnetic_order": "none"}, "notes_on_the_results": {"notes": ["At Sb the asymmetry is so near 1 that the quadrupole coupling and Vzz have no sign.", "By Löwdin's projections, Sb's valence shell holds 1.46 s and 3.72 p electrons, of which the p orbital along the axis of Vzz holds 1.21 electrons, and the two across it 1.25 each on average. These counts move charge from anions to cations, so they compare only between sites with like neighbours, and to about 0.03 electron. In our tests an imbalance of under 0.2 electron followed the gradient poorly. In a few test crystals an s electron was worth about −19 mm/s of shift, and a p electron +1."]}, "run_times": {"this_property": ["r²SCAN single point with electric field gradients, 2 runs (16 atoms): 11 s (320 k-points) and 17 s (648 k-points) on 16 vCPUs (AMD EPYC).", "r²SCAN single point (16 atoms, 320 k-points): 14 s on 16 vCPUs (AMD EPYC).", "Together these used 11 vCPU-minutes."]}}